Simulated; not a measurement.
{"formula": "Ba5Sb8S17", "space_group": "C2/c", "property": "spin–orbit splittings at the band edges", "method": {"name": "r²SCAN with spin–orbit coupling", "program": "dft", "known_error": "In our tests on 11 semiconductors with no atom heavier than tellurium, r²SCAN's split-off energies were typically 5% under the measured ones (in Carrier and Wei, arXiv:cond-mat/0403409), while its gaps are usually too narrow, and its spin splittings have had only one test against measurement (Sakano et al., arXiv:1205.3005)."}, "notes": ["The bands, and so the gap, were made self-consistent with spin–orbit coupling, with no atom moved.", "The crystal has an inversion, which with time reversal keeps every level twofold, so no band's spins are split.", "Coordinates of k are in the reciprocal axes of the conventional cell.", "The remaining notes are on the crystal's structure and ground state.", "The gap in r²SCAN+rVV10 is typically 20 to 30% too narrow, by our tests."], "structure": {"cell": {"a": 14.022, "b": 12.102, "c": 20.166, "beta": 104.75}, "sites": [["Ba", "4e", 0, 0.2088, 0.25], ["Ba", "8f", 0.2241, 0.3669, 0.8093], ["Ba", "8f", 0.2238, 0.0778, 0.935], ["Sb", "8f", 0.0104, 0.4689, 0.9058], ["Sb", "8f", 0.019, 0.1906, 0.0364], ["Sb", "8f", 0.0503, 0.1266, 0.672], ["Sb", "8f", 0.2253, 0.3184, 0.4162], ["S", "4e", 0, 0.73, 0.25], ["S", "8f", 0.0985, 0.4145, 0.5019], ["S", "8f", 0.1133, 0.421, 0.3258], ["S", "8f", 0.1131, 0.3051, 0.1307], ["S", "8f", 0.1177, 0.1491, 0.4003], ["S", "8f", 0.1227, 0.0224, 0.0648], ["S", "8f", 0.1302, 0.3132, 0.9366], ["S", "8f", 0.1446, 0.0162, 0.7649], ["S", "8f", 0.1745, 0.2679, 0.6586]], "relaxed_in": "r²SCAN+rVV10", "starting_structure": "a calculated one from the Open Quantum Materials Database"}, "values": {"r²SCAN_gap_without_the_coupling_eV": 1.92, "r²SCAN_gap_with_the_coupling_eV": 1.87, "valence_top_at": "near k = (0, 0.79, 0)", "conduction_bottom_at": "zone-boundary point k = (0.5, 0.5, −0.5)", "valence_spin_splitting_meV": 0, "valence_spin_splitting_coefficient_α_eV_Å": 0, "conduction_spin_splitting_meV": 0, "conduction_spin_splitting_coefficient_α_eV_Å": 0}, "ground_state": {"method": "r²SCAN+rVV10", "program": "dft", "energy_above_hull_meV_per_atom": 30, "magnetic_order": "none"}, "notes_on_the_results": {"notes": ["Without the coupling, neither edge is a threefold level that lies clear of the other bands, so no split-off energy is given."]}, "run_times": {"this_property": ["r²SCAN single point, 2 runs (60 atoms): 19 s (9 k-points) and 36 s (24 k-points) on 16 vCPUs (Intel Xeon).", "r²SCAN single point with band energies, 5 runs (60 atoms, 9 k-points): from 31 s (bands at 17 k-points) to 2.2 min (bands at 27 k-points) on 16 vCPUs (Intel Xeon), summing to 5.6 min.", "r²SCAN+SOC single point with band energies (60 atoms, 9 k-points, with a search for the band edges over many further k-points): 3.5 min on 16 vCPUs (Intel Xeon).", "Together these used 2.7 vCPU-hours."]}}